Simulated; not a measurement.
{"formula": "Cr3FeAl2", "space_group": "P4mm", "property": "magnetic moments under pressure", "method": {"name": "r²SCAN, from cells of slightly less and more volume with the shape and atoms relaxed, at 0 K", "program": "dft", "known_error": "In our tests of r²SCAN on three strongly magnetic metals, the net moment's fall with pressure was within 12% of the measured one in two of them, but three times too small in YFe₂, and in 29 crystals whose d ln m/d ln V was 1 or more, another meta-GGA found no magnetic order in half, and typically differed by a factor of two in the rest."}, "notes": ["r²SCAN can give V, Cr or Mn moments that are too large, or that the real metal lacks, and may then make it far too soft. In one test, on ten metals in which a third or more of the atoms were of those elements and had at least 1 μB, three bulk moduli were 24 to 43% below the measured ones, and the rest within 18%.", "The remaining notes are on the crystal's structure and ground state.", "r²SCAN puts the magnetic metals Cr, Fe and Co too low in energy beside many of their compounds, so one that has been made can seem unstable, most of all where that element is among its competing phases.", "r²SCAN can give a metal moments that are too large, or that the real one lacks, and can choose the wrong order.", "r²SCAN's large moments on Cr made several metals' volumes over 5% too large in our tests."], "structure": {"cell": {"a": 2.996, "c": 8.773}, "sites": [["Cr", "1a", 0, 0, 0], ["Cr", "1a", 0, 0, 0.3492], ["Cr", "1b", 0.5, 0.5, 0.4943], ["Fe", "1b", 0.5, 0.5, 0.8504], ["Al", "1a", 0, 0, 0.6849], ["Al", "1b", 0.5, 0.5, 0.1675]], "relaxed_in": "r²SCAN", "starting_structure": "a guess, made by putting other elements into another crystal's structure, and relaxing or resizing it with learned potentials"}, "values": {"log_moment_slope_with_log_volume": 1.54, "hydrostatic_bulk_modulus_GPa": 122}, "ground_state": {"method": "r²SCAN", "program": "dft", "energy_above_hull_meV_per_atom": 130, "magnetic_order": "ferrimagnetic"}, "notes_on_the_results": {"notes": ["With 2% less and more volume (steps of 0.02 in ln V), and the shape and atoms relaxed, in the same magnetic order, the pressure changes by +2.55 and −2.32 GPa, which is a bulk modulus of 122 GPa. Each 1% of volume changes a by 0.30% and c by 0.40%.", "The integral of the spin density's size, which is 1.65 μB per atom, changes by −3.13% when squeezed and by +3.03% when stretched, so d ln m/d ln V is 1.54. The net moment changes by −0.013 and +0.017 μB per formula unit."]}, "run_times": {"this_property": ["r²SCAN relaxation in a fixed cell, 5 runs (6 atoms, 1,152 k-points, spin-polarised): from 17 s (2 steps) to 48 s (3 steps) on 16 vCPUs (Intel Xeon), summing to 2.2 min."]}}